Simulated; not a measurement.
{"formula": "CuP2TeO8", "space_group": "P2_1/m", "property": "orbital make-up of the electronic states", "method": {"name": "r²SCAN+U (U = 3 eV on Cu), with Löwdin's projections of the states", "program": "our DFT code", "known_error": "In our tests on eleven compounds of Cr to Ni, VASP's U, which acts on other orbitals than our DFT code's, gave the d states 1 to 9 points more of the valence edge, in one made the lowest empty state another band's, and moved the d states' centre up by up to 0.4 eV and the anion's p down by up to 0.6 in the five where those were compared, while another choice of orbitals often changes a share by 10 to 60% of itself."}, "notes": ["Our DFT code projects the states on free atoms' orbitals, made orthogonal by Löwdin's method, and our own script averages over energy, so counts and shares are approximate.", "A shell's centre is the mean energy of the middle 80% of its filled states, over all its element's atoms, and its marks are the means around their 10% and 90% points. Its count includes its share of the bonds, so a formally empty shell has one too.", "What a shell has below the lowest energy that is counted, as in the 2s bands of N, O and F, is left out, so its count can be short.", "Energies are from the valence-band top, and states are counted down to −12 eV, or −17 for Te 5s. A shell may have gaps between its marks, so its centre is a mean and needn't be a level. Weight in a distant band can pull a mark far out, and the centre too.", "The U lowers the filled states of the shell that it acts on and raises the empty ones, so these figures depend on its size.", "The shares of the highest filled and the lowest empty state are means over any states that are degenerate with them. Those within 0.3 eV can differ, since a flatter band nearby can outweigh that state.", "The rest of the states lies in shells that aren't named, such as most elements' outer s, or in no orbital, as between the atoms. Most metals' empty p shells aren't projected on, so their neighbours' counts and shares take in part of that weight.", "These states are calculated without spin–orbit coupling, which would split Te 5p.", "The remaining notes are on the crystal's structure and ground state.", "In our tests on ten oxides and oxychlorides of divalent Cu, the gap in r²SCAN with a U missed measured ones by 0.4 eV on average, and was from 1.0 too narrow to 0.4 too wide.", "r²SCAN+U can choose the wrong magnetic order, or give one to a crystal that really has none."], "caution": "The crystal's structure or ground state is in some doubt; see the notes after the results.", "structure": {"cell": {"a": 4.942, "b": 6.392, "c": 9.805, "beta": 102.4}, "sites": [["Cu", "2e", 0.2133, 0.25, 0.1966], ["P", "2e", 0.7402, 0.25, 0.4022], ["P", "2e", 0.8562, 0.25, 0.884], ["Te", "2e", 0.2651, 0.25, 0.6702], ["O", "2e", 0.1552, 0.25, 0.8441], ["O", "2e", 0.4283, 0.25, 0.3869], ["O", "2e", 0.8658, 0.25, 0.5616], ["O", "2e", 0.9181, 0.25, 0.0407], ["O", "4f", 0.3094, 0.5586, 0.1826], ["O", "4f", 0.1517, 0.5631, 0.6689]], "relaxed_in": "r²SCAN+U (U = 3 eV on Cu)", "starting_structure": "a calculated one from the Materials Project"}, "values": {"filled_shells": {"Cu 3d": {"electrons_per_atom": 9.2, "centre_eV": -2.96, "lower_mark_eV": -5.2, "upper_mark_eV": -1.2}, "P 3p": {"electrons_per_atom": 1.1, "centre_eV": -5.29, "lower_mark_eV": -7.7, "upper_mark_eV": -2.4}, "Te 5s": {"electrons_per_atom": 1.6, "centre_eV": -8.65, "lower_mark_eV": -12.1, "upper_mark_eV": -0.8}, "Te 5p": {"electrons_per_atom": 1.8, "centre_eV": -5.49, "lower_mark_eV": -8.5, "upper_mark_eV": -1.3}, "O 2p": {"electrons_per_atom": 5.0, "centre_eV": -3.11, "lower_mark_eV": -7.0, "upper_mark_eV": -0.6}}, "shares_within_0.3_eV_of_the_valence_band_top_percent": {"O 2p": 87, "Cu 3d": 7, "Te 5s": 2, "Te 5p": 2, "the rest": 2}, "shares_within_0.3_eV_of_the_conduction_band_bottom_percent": {"Cu 3d": 70, "O 2p": 21, "Te 5p": 1, "P 3p": 1, "the rest": 6}, "shares_of_the_highest_filled_state_percent": {"O 2p": 92, "Cu 3d": 6, "the rest": 1}, "shares_of_the_lowest_empty_state_percent": {"Cu 3d": 71, "O 2p": 18, "Te 5p": 2, "P 3p": 1, "the rest": 7}}, "ground_state": {"method": "r²SCAN+U", "program": "our DFT code", "energy_above_hull_meV_per_atom": 24, "magnetic_order": "antiferromagnetic"}, "notes_on_the_results": {"notes": ["The remaining notes are on the crystal's structure and ground state.", "The crystal's relaxation moved far from the starting structure.", "The electrons with a U may settle in several states, and this is the lowest that a search found in this cell."]}, "run_times": {"this_property": ["Our DFT code, r²SCAN+U single point with density of states (48 atoms, 45 k-points, 360-point k-mesh for the density of states, spin-polarised): 5.5 min on 16 vCPUs (AMD EPYC)."]}}